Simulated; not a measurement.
{"formula": "GeAs2", "space_group": "Pbam", "property": "infrared spectrum", "method": {"name": "r²SCAN+rVV10, from the harmonic vibrations at Γ and the Born charges, with the response to a field in r²SCAN", "program": "dft", "known_error": "In our tests of r²SCAN on 200 measured infrared and Raman lines of 41 crystals, half of the frequencies were within 1.6% and nine in ten within 7%, soft ones worst, but no intensity was compared with a measurement."}, "notes": ["By symmetry, the optical modes are 12Ag + 12B1g + 6B2g + 6B3g, seen in Raman spectra alone; 5B1u + 11B2u + 11B3u, seen in infrared spectra alone; and 6Au, seen in neither.", "Only a few kinds of bond are examined in naming a mode's motion, so it may also stretch others.", "The lines are at their harmonic, transverse frequencies. Stability away from Γ wasn't calculated. Intensities are areas, averaged over directions and for a mole of the formula as it's written. A relative one has the largest as 100, and is null where symmetry forbids the line. Brackets give the direction of the field that is absorbed. Only the main shares of the kinetic energy are given."], "caution": "The crystal's structure or ground state is in some doubt; see the notes after the results.", "values": {"infrared_active_lines": 27, "strongest_line_cm-1": 262, "its_intensity_km_per_mol": 71.1, "total_intensity_km_per_mol": 164, "highest_polar_longitudinal_frequency_cm-1": 300, "lines": [{"frequency_cm-1": 23, "symmetry": "B2g", "relative_intensity": null, "raman_active": true, "kinetic_energy": "As 66%, Ge 34%"}, {"frequency_cm-1": 23, "symmetry": "Ag", "relative_intensity": null, "raman_active": true, "kinetic_energy": "As 64%, Ge 36%"}, {"frequency_cm-1": 38, "symmetry": "B1g", "relative_intensity": null, "raman_active": true, "kinetic_energy": "As 71%, Ge 29%"}, {"frequency_cm-1": 42, "symmetry": "B3u (∥ a)", "relative_intensity": 0, "raman_active": false, "kinetic_energy": "As 73%, Ge 27%"}, {"frequency_cm-1": 50, "symmetry": "B2u (∥ b)", "relative_intensity": 0, "raman_active": false, "kinetic_energy": "As 72%, Ge 28%"}, {"frequency_cm-1": 51, "symmetry": "Ag", "relative_intensity": null, "raman_active": true, "kinetic_energy": "As 76%, Ge 24%"}, {"frequency_cm-1": 54, "symmetry": "B1g", "relative_intensity": null, "raman_active": true, "kinetic_energy": "As 68%, Ge 32%"}, {"frequency_cm-1": 55, "symmetry": "Au", "relative_intensity": null, "raman_active": false, "kinetic_energy": "As 77%, Ge 23%"}, {"frequency_cm-1": 60, "symmetry": "B3g", "relative_intensity": null, "raman_active": true, "kinetic_energy": "As 76%, Ge 24%"}, {"frequency_cm-1": 67, "symmetry": "Ag", "relative_intensity": null, "raman_active": true, "kinetic_energy": "As 68%, Ge 32%"}, {"frequency_cm-1": 70, "symmetry": "B3u (∥ a)", "relative_intensity": 0, "raman_active": false, "kinetic_energy": "As 67%, Ge 33%"}, {"frequency_cm-1": 73, "symmetry": "B2u (∥ b)", "relative_intensity": 0, "raman_active": false, "kinetic_energy": "As 72%, Ge 28%"}, {"frequency_cm-1": 78, "symmetry": "B1g", "relative_intensity": null, "raman_active": true, "kinetic_energy": "As 75%, Ge 25%"}, {"frequency_cm-1": 79, "symmetry": "Au", "relative_intensity": null, "raman_active": false, "kinetic_energy": "As 56%, Ge 44%"}, {"frequency_cm-1": 80, "symmetry": "B3g", "relative_intensity": null, "raman_active": true, "kinetic_energy": "As 60%, Ge 40%"}, {"frequency_cm-1": 80, "symmetry": "B2g", "relative_intensity": null, "raman_active": true, "kinetic_energy": "As 83%, Ge 17%"}, {"frequency_cm-1": 83, "symmetry": "B1u (∥ c)", "relative_intensity": 0, "raman_active": false, "kinetic_energy": "As 84%, Ge 16%"}, {"frequency_cm-1": 85, "symmetry": "B3g", "relative_intensity": null, "raman_active": true, "kinetic_energy": "As 65%, Ge 35%"}, {"frequency_cm-1": 87, "symmetry": "Au", "relative_intensity": null, "raman_active": false, "kinetic_energy": "As 69%, Ge 31%"}, {"frequency_cm-1": 93, "symmetry": "B1u (∥ c)", "relative_intensity": 0, "raman_active": false, "kinetic_energy": "As 52%, Ge 48%"}, {"frequency_cm-1": 93, "symmetry": "B2g", "relative_intensity": null, "raman_active": true, "kinetic_energy": "As 53%, Ge 47%"}, {"frequency_cm-1": 116, "symmetry": "B1g", "relative_intensity": null, "raman_active": true, "kinetic_energy": "As 65%, Ge 35%"}, {"frequency_cm-1": 116, "symmetry": "B2u (∥ b)", "relative_intensity": 1, "raman_active": false, "kinetic_energy": "As 61%, Ge 39%"}, {"frequency_cm-1": 119, "symmetry": "Ag", "relative_intensity": null, "raman_active": true, "kinetic_energy": "As 68%, Ge 32%"}, {"frequency_cm-1": 120, "symmetry": "B3u (∥ a)", "relative_intensity": 7, "raman_active": false, "kinetic_energy": "As 72%, Ge 28%"}, {"frequency_cm-1": 126, "symmetry": "B3u (∥ a)", "relative_intensity": 0, "raman_active": false, "kinetic_energy": "As 68%, Ge 32%"}, {"frequency_cm-1": 131, "symmetry": "B1g", "relative_intensity": null, "raman_active": true, "kinetic_energy": "As 68%, Ge 32%"}, {"frequency_cm-1": 131, "symmetry": "B2u (∥ b)", "relative_intensity": 2, "raman_active": false, "kinetic_energy": "As 74%, Ge 26%"}, {"frequency_cm-1": 134, "symmetry": "Ag", "relative_intensity": null, "raman_active": true, "kinetic_energy": "As 72%, Ge 28%"}, {"frequency_cm-1": 172, "symmetry": "B3u (∥ a)", "relative_intensity": 0, "raman_active": false, "kinetic_energy": "As 95%"}, {"frequency_cm-1": 173, "symmetry": "Ag", "relative_intensity": null, "raman_active": true, "kinetic_energy": "As 95%"}, {"frequency_cm-1": 175, "symmetry": "B2u (∥ b)", "relative_intensity": 0, "raman_active": false, "kinetic_energy": "As 96%"}, {"frequency_cm-1": 177, "symmetry": "B1g", "relative_intensity": null, "raman_active": true, "kinetic_energy": "As 95%"}, {"frequency_cm-1": 188, "symmetry": "B1g", "relative_intensity": null, "raman_active": true, "kinetic_energy": "As 98%"}, {"frequency_cm-1": 191, "symmetry": "B2u (∥ b)", "relative_intensity": 0, "raman_active": false, "kinetic_energy": "As 97%"}, {"frequency_cm-1": 201, "symmetry": "B3u (∥ a)", "relative_intensity": 0, "raman_active": false, "kinetic_energy": "As 99%"}, {"frequency_cm-1": 202, "symmetry": "Ag", "relative_intensity": null, "raman_active": true, "kinetic_energy": "As 99%"}, {"frequency_cm-1": 217, "symmetry": "B2g", "relative_intensity": null, "raman_active": true, "kinetic_energy": "As 99%", "motion": "stretches As–As"}, {"frequency_cm-1": 218, "symmetry": "B1u (∥ c)", "relative_intensity": 0, "raman_active": false, "kinetic_energy": "As 99%", "motion": "stretches As–As"}, {"frequency_cm-1": 218, "symmetry": "Au", "relative_intensity": null, "raman_active": false, "kinetic_energy": "As 99%", "motion": "stretches As–As"}, {"frequency_cm-1": 218, "symmetry": "B3g", "relative_intensity": null, "raman_active": true, "kinetic_energy": "As 99%", "motion": "stretches As–As"}, {"frequency_cm-1": 247, "symmetry": "B2u (∥ b)", "relative_intensity": 8, "raman_active": false, "kinetic_energy": "As 52%, Ge 48%", "motion": "stretches Ge–As"}, {"frequency_cm-1": 248, "symmetry": "B1g", "relative_intensity": null, "raman_active": true, "kinetic_energy": "Ge 52%, As 48%", "motion": "stretches Ge–As"}, {"frequency_cm-1": 250, "symmetry": "Ag", "relative_intensity": null, "raman_active": true, "kinetic_energy": "As 58%, Ge 42%", "motion": "stretches Ge–As"}, {"frequency_cm-1": 251, "symmetry": "B3u (∥ a)", "relative_intensity": 15, "raman_active": false, "kinetic_energy": "As 66%, Ge 34%"}, {"frequency_cm-1": 254, "symmetry": "Au", "relative_intensity": null, "raman_active": false, "kinetic_energy": "Ge 51%, As 49%", "motion": "stretches Ge–As"}, {"frequency_cm-1": 254, "symmetry": "B2g", "relative_intensity": null, "raman_active": true, "kinetic_energy": "Ge 50%, As 50%", "motion": "stretches Ge–As"}, {"frequency_cm-1": 254, "symmetry": "B3g", "relative_intensity": null, "raman_active": true, "kinetic_energy": "Ge 51%, As 49%", "motion": "stretches Ge–As"}, {"frequency_cm-1": 255, "symmetry": "B1u (∥ c)", "relative_intensity": 9, "raman_active": false, "kinetic_energy": "Ge 50%, As 50%", "motion": "stretches Ge–As"}, {"frequency_cm-1": 258, "symmetry": "B2u (∥ b)", "relative_intensity": 0, "raman_active": false, "kinetic_energy": "As 90%", "motion": "stretches As–As"}, {"frequency_cm-1": 259, "symmetry": "B1g", "relative_intensity": null, "raman_active": true, "kinetic_energy": "As 94%", "motion": "stretches As–As"}, {"frequency_cm-1": 259, "symmetry": "Ag", "relative_intensity": null, "raman_active": true, "kinetic_energy": "As 76%, Ge 24%", "motion": "stretches Ge–As and As–As"}, {"frequency_cm-1": 260, "symmetry": "B3u (∥ a)", "relative_intensity": 12, "raman_active": false, "kinetic_energy": "As 63%, Ge 37%", "motion": "stretches Ge–As"}, {"frequency_cm-1": 261, "symmetry": "Au", "relative_intensity": null, "raman_active": false, "kinetic_energy": "Ge 50%, As 50%", "motion": "stretches Ge–As"}, {"frequency_cm-1": 262, "symmetry": "B3g", "relative_intensity": null, "raman_active": true, "kinetic_energy": "As 50%, Ge 50%", "motion": "stretches Ge–As"}, {"frequency_cm-1": 262, "symmetry": "B1u (∥ c)", "relative_intensity": 100, "raman_active": false, "kinetic_energy": "Ge 52%, As 48%", "motion": "stretches Ge–As"}, {"frequency_cm-1": 263, "symmetry": "B2g", "relative_intensity": null, "raman_active": true, "kinetic_energy": "Ge 51%, As 49%", "motion": "stretches Ge–As"}, {"frequency_cm-1": 266, "symmetry": "Ag", "relative_intensity": null, "raman_active": true, "kinetic_energy": "Ge 52%, As 48%", "motion": "stretches Ge–As"}, {"frequency_cm-1": 267, "symmetry": "B3u (∥ a)", "relative_intensity": 0, "raman_active": false, "kinetic_energy": "As 53%, Ge 47%", "motion": "stretches Ge–As"}, {"frequency_cm-1": 271, "symmetry": "B2u (∥ b)", "relative_intensity": 6, "raman_active": false, "kinetic_energy": "Ge 58%, As 42%", "motion": "stretches Ge–As"}, {"frequency_cm-1": 272, "symmetry": "B1g", "relative_intensity": null, "raman_active": true, "kinetic_energy": "Ge 57%, As 43%", "motion": "stretches Ge–As"}, {"frequency_cm-1": 273, "symmetry": "B3u (∥ a)", "relative_intensity": 36, "raman_active": false, "kinetic_energy": "Ge 59%, As 41%", "motion": "stretches Ge–As"}, {"frequency_cm-1": 273, "symmetry": "Ag", "relative_intensity": null, "raman_active": true, "kinetic_energy": "Ge 59%, As 41%", "motion": "stretches Ge–As"}, {"frequency_cm-1": 278, "symmetry": "B1g", "relative_intensity": null, "raman_active": true, "kinetic_energy": "Ge 63%, As 37%", "motion": "stretches Ge–As"}, {"frequency_cm-1": 278, "symmetry": "B2u (∥ b)", "relative_intensity": 1, "raman_active": false, "kinetic_energy": "Ge 63%, As 37%", "motion": "stretches Ge–As"}, {"frequency_cm-1": 287, "symmetry": "B3u (∥ a)", "relative_intensity": 27, "raman_active": false, "kinetic_energy": "Ge 66%, As 34%", "motion": "stretches Ge–As"}, {"frequency_cm-1": 288, "symmetry": "Ag", "relative_intensity": null, "raman_active": true, "kinetic_energy": "Ge 66%, As 34%", "motion": "stretches Ge–As"}, {"frequency_cm-1": 298, "symmetry": "B1g", "relative_intensity": null, "raman_active": true, "kinetic_energy": "Ge 62%, As 38%", "motion": "stretches Ge–As"}, {"frequency_cm-1": 299, "symmetry": "B2u (∥ b)", "relative_intensity": 2, "raman_active": false, "kinetic_energy": "Ge 62%, As 38%", "motion": "stretches Ge–As"}]}, "structure": {"cell": {"a": 10.318, "b": 14.992, "c": 3.724}, "sites": [["Ge", "4g", 0.0835, 0.141, 0], ["Ge", "4h", 0.1993, 0.7672, 0.5], ["As", "4g", 0.1528, 0.2957, 0], ["As", "4g", 0.226, 0.5423, 0], ["As", "4h", 0.0576, 0.8985, 0.5], ["As", "4h", 0.1029, 0.6132, 0.5]], "relaxed_in": "r²SCAN+rVV10", "starting_structure": "a calculated one from the Materials Project"}, "ground_state": {"method": "r²SCAN+rVV10", "program": "dft", "energy_above_hull_meV_per_atom": 0, "magnetic_order": "none"}, "notes_on_the_results": {"notes": ["The Born charges, as means over directions and each element's atoms, are 1.32 for Ge and −0.66 for As. A line's dipole needn't follow from the mean Born charges, since their principal values run from 0.21 to 2.15 for Ge and from −1.74 to 0.05 for As.", "The remaining notes are on the crystal's structure and ground state.", "At its size, the gap in r²SCAN+rVV10 is typically 20 to 40% too narrow, by our tests, and can be under half the real one."]}, "run_times": {"this_property": ["r²SCAN+rVV10 finite-difference Γ-point phonons with their ground state (24 atoms, 60 k-points): 6.4 min on 16 vCPUs (AMD EPYC).", "r²SCAN DFPT permittivity and Born charges with their ground state (24 atoms, 60 k-points, 280-point k-mesh for the density and further k-points of its own for the field's response): 6.2 min on 16 vCPUs (AMD EPYC).", "Together these used 3.4 vCPU-hours."]}}